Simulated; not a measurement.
{"formula": "BaCaRh2In4", "space_group": "Amm2", "property": "optical response and colour of a metal", "method": {"name": "r²SCAN", "program": "dft", "known_error": "In our tests on 21 metals, its reflectance near 633 nm missed the measured one by 4 percentage points in the median, but by 19 to 28 in copper, TiN and AuAl₂, and in an earlier test by 38 in VN."}, "notes": ["The spectrum is that of independent particles, without local fields or spin–orbit coupling. The free electrons' damping isn't calculated, but taken as 0.1 eV. The transitions between bands are smeared by 0.1 eV, and their lifetimes, which would smooth peaks and dips, are left out.", "A reflectance is a flat surface's at normal incidence, and the colour is that of its mirror reflection in daylight. They and ε are means over polarisations. The film is free-standing and has that mean ε, and the sunlight is AM1.5G. The sphere is far smaller than the wavelength, and a value for a range is a mean over photon energy. The dip is the lowest clear local minimum from 390 to 750 nm, and its place is only rough.", "The lowest plasmon is taken as the first energy at which ε₁ rises through zero with an ε₂ under 2, or under 5 if that zero is sharp. The strongest peak of energy loss can lie far higher. Over 8 eV ε₁ often grazes zero, so the plasmon can be many eV wide, and another zero could have counted. Its energy hasn't been tested against measurement."], "values": {"unscreened_plasma_energy_of_free_electrons_eV": 3.95, "least_unscreened_plasma_energy_over_polarisations_eV": 2.9, "polarisation_of_plasmon_and_onset": "along b", "lowest_plasmon_eV": 11.2, "interband_onset_eV": null, "reflectance_percent": {"450 nm": 46, "550 nm": 48, "633 nm": 52, "650 nm": 54}, "permittivity_at_633_nm": {"ε1": -1.5, "ε2": 13}, "dip_in_reflectance": {"wavelength_nm": 460, "reflectance_percent": 46}, "interband_ε2": {"0.5 eV": 47, "0.75 eV": 32, "1 eV": 28, "1.25 eV": 26, "1.5 eV": 21, "2 eV": 13, "3 eV": 12, "5 eV": 5.8}, "plasmonic_quality_−ε1/ε2_at_633_nm": 0.11, "colour_CIELAB": {"L*": 75, "a*": 2, "b*": 3, "C*": 3}, "sunlight_absorbed_by_an_opaque_piece_percent": 42, "daylight_through_a_10_nm_film_percent": 32, "width_of_hyperbolic_range_eV": 0.0, "absorption_of_a_small_sphere_in_water_um2_per_um3": {"400 to 700 nm": 19, "700 to 1350 nm": 6.1}, "mean_interband_ε2_from_800_to_2500_nm": 30}, "structure": {"cell": {"a": 8.072, "b": 4.415, "c": 10.806}, "sites": [["Ba", "2a", 0, 0, 0], ["Ca", "2b", 0.5, 0, 0.1141], ["Rh", "2a", 0, 0, 0.2709], ["Rh", "2b", 0.5, 0, 0.8406], ["In", "4c", 0.2052, 0, 0.7135], ["In", "4c", 0.3104, 0, 0.3992]], "relaxed_in": "r²SCAN", "starting_structure": "a calculated one from the Open Quantum Materials Database"}, "ground_state": {"method": "r²SCAN", "program": "dft", "energy_above_hull_meV_per_atom": 26, "magnetic_order": "none"}, "notes_on_the_results": {"notes": ["The free electrons' plasma energy is 3.95 eV (4.1 along a, 4.6 along b and 2.9 along c). The plasmon is given for light polarised along b, where the crystal conducts best. That polarisation's ε₁ first rises through zero at 1.09 eV, but with an ε₂ of 26 that is too damped to count as a plasmon. The lowest zero that is sharp, or has little loss, is the plasmon at 11.20 eV.", "For light polarised along b, the ε₂ of the transitions between bands is already over 1 at 0.3 eV, the lowest energy that is looked at, so no onset is given. A clear window, in which it stays under 1 just above the plasmon, is looked for only where the plasmon lies under 5 eV.", "At 633 nm, by axis, ε is −2.8 + 9.8i along a, −7.4 + 12i along b and 5.7 + 18i along c. Depending on the polarisation, it reflects 49% along a, 61% along b and 47% along c, a contrast of 13 points by the unrounded values.", "The absorption of a small sphere of it in water has no strong, clear peak between 0.5 and 5 eV, but rises to 76 μm² per μm³ by 5 eV. The sphere's plasmon needs ε₁ near −3.5 and a small ε₂.", "From 0.82 eV to 3.35 eV, ε₁ is negative for one polarisation and positive for another. But to count as hyperbolic it has to be larger in size than ε₂ in both, and no such range is 0.05 eV wide. Within that stretch it comes nearest at 2.00 eV, where ε is −2.3 + 9.5i along a, −6.5 + 12i along b and 6.0 + 18i along c."]}, "run_times": {"this_property": ["r²SCAN single point with independent-particle optics (8 atoms, 320 k-points, 80-point k-mesh for the optics, 129 bands, k·p interpolation between the k-points): 92 s on 4 vCPUs (AMD EPYC)."]}}